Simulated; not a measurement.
{"formula": "Er2Ni2Al", "space_group": "Immm", "property": "dilute substitutional solute", "of": {"solute": "Ca"}, "method": {"name": "r²SCAN supercell, relaxed in a fixed cell and corrected for its strain", "program": "our DFT code", "known_error": "In pure non-magnetic metals, plain r²SCAN missed 22 measured heats of solution by 0.13 eV on average and up to 0.5, 32 changes of volume by 0.6 Å³ and up to 3.8, with transition metals' the worst, and 18 bindings with a vacancy by 0.07 eV and up to 0.2, and all three heats at saturation were 0.3 to 0.7 eV too high; no compound was checked."}, "notes": ["One atom of Ca took the place of one of Er or Al or Ni in a supercell of 60 atoms that repeats every 9.8 Å, and the atoms were relaxed in the fixed cell. Each of three unlike sites was calculated.", "No site between the atoms was calculated. Each cell was relaxed again after the Ca had been pushed 0.3 Å off its place, so that no symmetry could hold it. That gained no more than 0.02 eV. A lower form may still have been missed. Zero-point motion and the entropy of vibrations are left out. The 4f electrons of Er are held in the core, so their moments are left out, and their number can't change.", "The remaining notes are on the crystal's structure and ground state.", "Er is calculated as trivalent, with its 4f electrons held in the core, so their moment and levels are left out. Its PAW file is pslibrary's, regenerated with an added f projector that was set by agreement with VASP."], "structure": {"cell": {"a": 4.136, "b": 5.323, "c": 8.169}, "sites": [["Er", "4i", 0, 0, 0.2977], ["Ni", "4g", 0, 0.2668, 0], ["Al", "2b", 0, 0.5, 0.5]], "relaxed_in": "r²SCAN", "starting_structure": "a calculated one from the Materials Project"}, "values": {"replaces": "Er", "heat_of_solution_from_its_element_eV": 0.43, "chemical_potential_of_the_replaced_atom_for_that_heat_from_its_element_eV": -0.44, "heat_of_solution_at_saturation_eV": 0.43, "change_of_volume_Å3_per_solute_atom": 2.5}, "ground_state": {"method": "r²SCAN", "program": "our DFT code", "energy_above_hull_meV_per_atom": 0, "magnetic_order_without_4f_moments": "none"}, "notes_on_the_results": {"notes": ["Its heat of solution on Er is 0.43 eV, counted from fcc Ca (space group Fm-3m). That is for the growth of the host that favours the solute most, with a chemical potential, counted from the element at 0 K, of −0.44 eV for Er, in equilibrium with solid ErNiAl (structure by analogy) and solid Er₃Ni₆Al₂ from the Materials Project. The heat would be 1.67 eV on Al and 2.34 eV on Ni, in the growth that favours each. So those differences needn't be site preferences. The Ca prefers the site of Er to that of Al by 1.34 eV where the host is grown poorest in Er, the site of Er to that of Al by 1.21 eV where it is poorest in Al, and the site of Er to that of Al by 1.01 eV where it is poorest in Ni. None of the compounds of Ca that were calculated would form first in that growth, so the heat at saturation is the same. The higher the heat at saturation, the less dissolves.", "With the Ca on Er, relaxing moves the nearest atoms: 6 Ni by 0.06 Å outwards on average; 4 Al by 0.02 Å outwards; 1 Er by 0.01 Å inwards. The Ca stays on the site, and as nearest neighbours has 6 Ni at 2.87 to 2.98 Å, 4 Al at 3.15 to 3.20 Å and 1 Er at 3.32 Å. By the cell's stress and the host's bulk modulus, each atom of Ca would swell the crystal by 2.5 Å³, or 14% of a mean atom's volume. This state has no moments, and no run started with one on the solute.", "On Al the Ca would change the volume by +15.6 Å³, and has 4 Ni at 2.69 Å. On Ni it would change the volume by +22.2 Å³, and has 2 Ni at 2.59 to 3.07 Å, 2 Al at 2.82 Å and 6 Er at 3.09 to 3.13 Å."]}, "run_times": {"this_property": ["Choice of a supercell: 3 s on 16 vCPUs (AMD EPYC).", "Our DFT code, r²SCAN single point, 3 runs (5 atoms, 1,728 k-points): 26 to 40 s each on 4 vCPUs (Intel Xeon), summing to 1.7 min.", "Our DFT code, r²SCAN single point, 6 runs (60 atoms): from 84 s (16 k-points, spin-polarised) to 7.4 min (144 k-points) on 16 vCPUs (Intel Xeon), summing to 24 min.", "Our DFT code, r²SCAN relaxation in a fixed cell, 9 runs (60 atoms, 16 k-points): from 16 s (6 steps) to 2.8 min (5 steps) on 16 vCPUs, summing to 11 min.", "Together these used 9.5 vCPU-hours.", "Its runs, timed or not, include those on the perfect crystal, but not any shared ones behind its elements' energies and its competing phases."]}}